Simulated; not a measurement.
{"formula": "MoGa4", "space_group": "Im-3m", "property": "surface energy and work function", "of": {"face": "(1 0 0)", "termination": "half a plane of Mo, with 4 Ga at 1.46 Å beneath it as cut"}, "method": {"name": "r²SCAN on a slab", "program": "dft", "known_error": "In our r²SCAN tests, work functions were 0.2 eV too low on average and up to 0.7 (37 faces of 16 crystals), and five elements' mean surface energies within 21% of measurement; compounds' are untested."}, "notes": ["The surface stress is rough: in our test on one face of a metal, it went from 0.8 to 1.9 N/m with the mesh and the thickness.", "The cut leaves half of one plane on each side, and a face that ends in a whole plane can have very different values.", "The cut breaks 11.7 Ga–Ga (2.92 Å) and 11.7 Mo–Ga (2.53 Å) bonds per nm², for the two new faces together.", "The slab is bare and stoichiometric. A learned potential (PET-OMat) chose its cut and starting positions, from which r²SCAN relaxed it. A reconstruction may have been missed, and no other thickness was tried."], "caution": "The crystal's structure or ground state is in some doubt; see the notes after the results.", "structure": {"cell": {"a": 5.835}, "sites": [["Mo", "2a", 0, 0, 0], ["Ga", "8c", 0.25, 0.25, 0.25]], "relaxed_in": "r²SCAN", "starting_structure": "a calculated one, made by putting other elements into a structure from the Materials Project or the Crystallography Open Database and relaxing it with the learned potential PET-OMat", "slab": {"atoms": 50, "thickness_A": 14.6, "surface_cell": {"a": 5.83, "b": 11.67, "gamma": 90.0}}}, "values": {"surface_energy_J_per_m2": 1.72, "work_function_eV": 3.12, "tensile_surface_stress_averaged_over_directions_N_per_m": 0.9, "outer_atoms_move_out_from_slab_middle_A": {"Mo": -0.07}}, "ground_state": {"method": "r²SCAN", "program": "dft", "energy_above_hull_meV_per_atom": 0, "magnetic_order": "none"}, "notes_on_the_results": {"notes": ["Another cut of this face gives 1.63 J/m², as the mean of its two sides.", "The remaining notes are on the crystal's structure and ground state.", "Learned potentials relaxed some other structures of this formula and put them higher, and DFT didn't calculate them, so one may still be lower.", "The ground state's bands, in r²SCAN, touch or overlap only slightly, and that functional can close a real gap."]}, "run_times": {"this_property": ["The learned potential PET-OMat, first guess at the structure, which DFT may not use (5 atoms): 13 s on 4 vCPUs (AMD EPYC).", "The learned potential PET-OMat, screening and relaxations of candidate slabs, 3 runs (at most 112 atoms): from 46 s (1 face) to 3.2 min (7 faces) on 16 vCPUs (AMD EPYC), summing to 5.1 min.", "r²SCAN relaxation in a fixed cell, 5 runs (cell with vacuum): from 23 s (20 atoms, 64 k-points, 4 steps) to 4.8 min (60 atoms, 20 k-points, 9 steps) on 16 vCPUs, summing to 8.6 min.", "r²SCAN single point, 8 runs: from 16 s (20 atoms, 121 k-points, cell with vacuum) to 3.2 min (60 atoms, 42 k-points, cell with vacuum) on 16 vCPUs, summing to 7.8 min.", "r²SCAN single point (5 atoms, 1,936 k-points): 44 s on 4 vCPUs (Intel Xeon).", "Together these used 5.8 vCPU-hours.", "These runs were for 5 cuts of its faces together."]}}